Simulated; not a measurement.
{"formula": "C12H16Cu3N16O2", "space_group": "C2/m", "property": "band gap and magnetic moments under pressure", "method": {"name": "r²SCAN+rVV10, from cells of slightly less and more volume with the shape and atoms relaxed, at 0 K", "program": "dft", "known_error": "In our tests of r²SCAN on nine mostly stiff crystals without moments, the gap's dE/d ln V was on average 1.0 eV from the measured one and its dE/dP 7 meV per GPa, though a soft crystal's error per GPa can be many times that, and those tests say nothing of a magnet's slopes."}, "notes": ["The remaining notes are on the crystal's structure and ground state.", "Without a U, the gap in r²SCAN+rVV10 of a compound with moments on an open d shell can be several times too narrow.", "r²SCAN+rVV10 can choose the wrong magnetic order, or give one to a crystal that really has none."], "values": {"gap_slope_with_pressure_meV_per_GPa": 103, "gap_slope_with_log_volume_eV": -3.09, "least_direct_gap_slope_with_log_volume_eV": -3.04, "log_moment_slope_with_log_volume": null, "hydrostatic_bulk_modulus_GPa": 30.0}, "structure": {"cell": {"a": 7.525, "b": 17.185, "c": 7.655, "beta": 110.91}, "sites": [["Cu", "2a", 0, 0, 0], ["Cu", "4h", 0, 0.2693, 0.5], ["C", "8j", 0.0242, 0.1389, 0.7694], ["C", "8j", 0.1899, 0.4324, 0.2334], ["C", "8j", 0.2349, 0.1385, 0.8351], ["O", "4i", 0.266, 0, 0.8504], ["N", "8j", 0.0846, 0.0853, 0.19], ["N", "8j", 0.0865, 0.1923, 0.3441], ["N", "8j", 0.2328, 0.3295, 0.6306], ["N", "8j", 0.2344, 0.3939, 0.7221], ["H", "8j", 0.0363, 0.4283, 0.2], ["H", "8j", 0.2054, 0.3598, 0.012], ["H", "8j", 0.2184, 0.3094, 0.2181], ["H", "8j", 0.2566, 0.4373, 0.3863]], "relaxed_in": "r²SCAN+rVV10", "starting_structure": "a measured one from the Crystallography Open Database"}, "ground_state": {"method": "r²SCAN+rVV10", "program": "dft", "energy_above_hull_meV_per_atom": 281, "band_gap_eV": 0.66, "magnetic_order": "antiferromagnetic"}, "notes_on_the_results": {"notes": ["With 2% less and more volume (steps of 0.02 in ln V), and the shape and atoms relaxed, in the same magnetic order, the pressure changes by +0.62 and −0.58 GPa, which is a bulk modulus of 30.0 GPa. Each 1% of volume changes a by 0.32%, b by −0.34% and c by 1.02%, and the angles too.", "The r²SCAN+rVV10 gap changes by +59 meV when squeezed and by −64 meV when stretched, so dE/d ln V is −3.09 eV and dE/dP is 102.9 meV per GPa.", "The least direct gap changes by +60 meV when squeezed and by −62 meV when stretched, so its dE/d ln V is −3.04 eV and its dE/dP is 101.2 meV per GPa.", "The moments are too weak for a slope, at 0.023 μB per atom. From the squeezed cell to the stretched one, the integral of the spin density's size is 0.023, 0.023 and 0.023 μB per atom.", "The remaining notes are on the crystal's structure and ground state.", "The spins lie 7.5 Å or more apart and hardly couple, so they would be paramagnetic at all but the lowest temperatures."]}, "run_times": {"this_property": ["r²SCAN+rVV10 relaxation in a fixed cell, 9 runs (98 atoms, 45 k-points, spin-polarised): from 49 s (2 steps) to 6.4 min (10 steps) on 16 vCPUs, summing to 26 min.", "r²SCAN+rVV10 single point with band energies, 3 runs (98 atoms, 45 k-points, spin-polarised): from 49 s (bands at 24 k-points) to 85 s (bands at 25 k-points) on 16 vCPUs, summing to 3.4 min.", "Together these used 7.9 vCPU-hours."]}}